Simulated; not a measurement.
{"formula": "Tl2Cd2(SO4)3", "space_group": "P2_13", "property": "relaxed structure and ground state", "method": {"name": "B3LYP", "program": "dft", "in_general": "The crystal is relaxed with density functional theory in a plane-wave PAW code, using B3LYP, a hybrid functional that was fitted to molecules, with a fifth of exact exchange, with spin. DFT starts from a learned potential's guess (PET-MAD or PET-OMat) where that lies near the starting structure, and from the starting structure too where the guess goes far. A few collinear magnetic orders are tried wherever a moment survives, and the relaxation keeps the starting symmetry unless such an order lowers it. All this is at 0 K, for perfectly ordered crystals, without zero-point energy, spin–orbit coupling, a Hubbard U or long-range dispersion forces. Here r²SCAN relaxes each crystal first and searches its magnetic orders. B3LYP then relaxes it again on a coarser k-mesh, and its energy is corrected to the usual mesh by the change that r²SCAN shows between the two. In HSE06, where we tested it, that leaves an error of about 2 meV per atom in an insulator, and up to 20 in a metal. Where both functionals give a crystal no moments and a gap of over 0.15 eV, and r²SCAN shows that the coarser mesh displaces its structure, that is corrected in the same way.", "caveats": ["Spin–orbit coupling, which is left out, may narrow this gap. In our tests on 202 insulators with thallium, pooled over methods from PBE and r²SCAN to hybrids and G₀W₀, it took 0.15 eV off the gap in the median, and up to 1.0."]}, "values": {"volume_Å3_per_atom": 15.81, "density_g_per_cm3": 5.1, "formation_energy_eV_per_atom": -1.4, "band_gap_eV": 6.14, "least_direct_gap_eV": 6.15, "magnetic_order": "none"}, "structure": {"cell": {"a": 10.63}, "sites": [["Tl", "4a", 0.0547, 0.0547, 0.0547], ["Tl", "4a", 0.8181, 0.8181, 0.8181], ["Cd", "4a", 0.3316, 0.3316, 0.3316], ["Cd", "4a", 0.5903, 0.5903, 0.5903], ["S", "12b", 0.0154, 0.2236, 0.3749], ["O", "12b", -0.0143, 0.593, 0.1759], ["O", "12b", 0.0135, 0.0667, 0.7325], ["O", "12b", 0.0335, 0.81, 0.222], ["O", "12b", 0.0882, 0.855, 0.7593]], "relaxed_in": "B3LYP", "starting_structure": "a measured one from the Crystallography Open Database", "before_relaxation": {"space_group": "P2_13", "cell": {"a": 10.421}, "sites": [["Tl", "4a", 0.0518, 0.0518, 0.0518], ["Tl", "4a", 0.8175, 0.8175, 0.8175], ["Cd", "4a", 0.3322, 0.3322, 0.3322], ["Cd", "4a", 0.5896, 0.5896, 0.5896], ["S", "12b", 0.0141, 0.2222, 0.3758], ["O", "12b", 0.0001, 0.5958, 0.1732], ["O", "12b", 0.0121, 0.061, 0.741], ["O", "12b", 0.038, 0.8161, 0.218], ["O", "12b", 0.0981, 0.8553, 0.747]]}}, "measured": ["Measured at 295 K: a = 10.421 Å (Guelylah et al., Acta Crystallographica C, 1996; COD 2005699). The relaxed volume is 6.1% larger. In the measured cell, the relaxed fractional coordinates put every atom within 0.17 Å of its measured place."], "notes_on_the_results": {"notes": ["Relaxed Tl₂Cd₂(SO₄)₃: space group P2_13, 76 atoms in the primitive cell, 15.81 Å³ per atom, 5.10 g/cm³", "Neighbours: Tl1 has 9 O (3 at 2.92, 3 at 3.16 and 3 at 3.46 Å) [6 more O at 3.73 to 3.81 Å]. Tl2 has 12 O at 2.96 to 3.48 Å [3 more O at 3.66 Å]. Cd1 and Cd2 have 6 O at 2.29 to 2.34 Å [CdO₆ octahedron, angles 81 to 100°]. S has 4 O (1 at 1.47, 2 at 1.48 and 1 at 1.49 Å). O1 and O4 have 1 S at 1.48 to 1.49 Å, 1 Cd at 2.29 to 2.30 Å (S–O–Cd 130 to 142°) and 1 Tl at 2.92 to 2.96 Å. O2 has 1 S at 1.48 Å, 1 Cd at 2.32 Å (S–O–Cd 158°) and 3 Tl (1 at 3.26, 1 at 3.46 and 1 at 3.48 Å). O3 has 1 S at 1.47 Å, 1 Cd at 2.34 Å (S–O–Cd 166°) and 2 Tl at 3.16 and 3.35 Å. The shortest Tl–S distance is 3.62 Å.", "Formation energy: −1.400 eV per atom, from hcp Tl (space group P6_3/mmc), hcp Cd (space group P6_3/mmc), orthorhombic S₈ (space group Fddd) and O₂ molecules.", "Magnetism: no moments.", "r²SCAN had relaxed the crystal to 14.84 Å³ per atom.", "Band gap (B3LYP): 6.14 eV, indirect, from a point near k = (0.22, 0, 0) to Γ. At their nearest, the two edges' k-points lie 0.13 Å⁻¹ apart. The least direct gap is 6.15 eV, at a point near k = (0.06, 0.05, 0.03). Spin–orbit coupling, which is left out, may narrow this gap. In our tests on 202 insulators with thallium, pooled over methods from PBE and r²SCAN to hybrids and G₀W₀, it took 0.15 eV off the gap in the median, and up to 1.0. On this structure r²SCAN's gap is 4.73 eV, and its least direct gap is 4.74 eV. Here k is in the reciprocal axes of the conventional cell."]}, "run_times": {"this_calculation": ["The learned potential PET-MAD, first guess at the structure, which DFT may not use (76 atoms): 19 s on 4 vCPUs (AMD EPYC).", "r²SCAN single point (76 atoms, 3×3×3 k-mesh, spin-polarised): 8 s on one H100 GPU.", "r²SCAN single point (76 atoms, 32 k-points): 22 s on 16 vCPUs (AMD EPYC).", "r²SCAN single point (76 atoms, 4 k-points): 25 s on 4 vCPUs (Intel Xeon).", "r²SCAN relaxation (76 atoms, 3×3×3 k-mesh, 9 steps): 27 min on 4 vCPUs (Intel Xeon Platinum 8488C).", "r²SCAN relaxation (76 atoms, 32 k-points, 2 steps): 6 s on one H100 GPU.", "B3LYP relaxation (76 atoms, 4 k-points, 10 steps): 19 min on 32 vCPUs (AMD EPYC).", "r²SCAN single point with band energies, 3 runs (76 atoms, 3×3×3 k-mesh): from 64 s (bands at 9 k-points) to 2.1 min (bands at 22 k-points) on 16 vCPUs (AMD EPYC), summing to 5.0 min.", "B3LYP single point with band energies (76 atoms, 4 k-points, bands at 2 k-points): 3.7 min on 32 vCPUs (AMD EPYC).", "Together these used 16 vCPU-hours and 14 s of an H100."]}}